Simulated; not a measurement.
{"series": "Ge on Ba's site in different crystals", "what_changes": "the host, in order of its band gap", "about": "These values are gathered from the members' own records, and the series may have further members that aren't given here. A pair of members is compared in the methods that have both. The methods disagree on it if two put it in opposite orders, each by more than any stated margin, and it's otherwise too close to tell if one is within that margin. Signs are counted likewise. A percentage is null where the mean size is within the margin. Agreement between methods doesn't show that they're right.", "quantities": [{"quantity": "the donor level, at which it stops being positive, in eV below the conduction-band bottom", "methods_and_checks": ["Each member is one guest atom in a supercell at one k-point, corrected for the cell's size, and usually by a larger cell in r²SCAN, which in narrow gaps has four. With VASP its structures were searched for in PBEsol and relaxed in r²SCAN, with rVV10 where that is named. The hybrids HSE06 and DD-RSH-CAM, in our DFT code, start mainly from those and from each other's, and r²SCAN's levels are set against HSE06's band edges, so the three aren't independent. Spin–orbit coupling is left out. Where an element has several sites, members may be on different ones. A value that isn't settled is left out, and the members' own records have further doubts. On 104 measured levels r²SCAN was 14% of the gap off on average, which passed our mark. It missed on 3d metals on a site and in Ge. On 105 measured levels HSE06 was 13% of the gap off on average, which passed our mark. It missed on 3d metals on a site, on interstitials and in Ge. On 98 measured levels DD-RSH-CAM was 16% of the gap off on average, which passed our mark. It missed on 3d metals on a site, on interstitials, in Ge, on single acceptors, on interstitial hydrogen and on 3d metals. The tests of the method as it's run here weren't blind: the calculation, and our rules for which values count, were refined after results on those cases had been seen, though nothing was fitted to them. In earlier blind tests against measurement, all three passed our mark on hydrogen and missed it on single donors, and r²SCAN passed it on 3d metals and missed it on single acceptors. A level in the gap is never negative, so the tally of signs says nothing here."], "members": [{"member": "BaTiO3 (P4mm)", "note": "The host is probably unstable at 0 K.", "r²SCAN": 1.57, "HSE06": 1.5, "DD-RSH-CAM": 1.8}, {"member": "BaTiO3 (R3m)", "note": "It is (+2/0) in each method.", "r²SCAN": 2.24, "HSE06": 2.28, "DD-RSH-CAM": 2.69}], "agreement": {"margin": 0.05, "all methods": {"on_each_member's_sign": {"agree": 2, "disagree": 0}, "on_each_pair's_order": {"agree": 1, "disagree": 0}}, "HSE06 against r²SCAN": {"on_each_member's_sign": {"agree": 2, "disagree": 0}, "on_each_pair's_order": {"agree": 1, "disagree": 0}, "mean_difference": -0.015, "mean_absolute_difference_as_percent_of_the_mean_size": 2.9, "mean_absolute_difference_in_changes_between_members_as_percent_of_their_mean_size": 16.4}, "DD-RSH-CAM against r²SCAN": {"on_each_member's_sign": {"agree": 2, "disagree": 0}, "on_each_pair's_order": {"agree": 1, "disagree": 0}, "mean_difference": 0.34, "mean_absolute_difference_as_percent_of_the_mean_size": 17.8, "mean_absolute_difference_in_changes_between_members_as_percent_of_their_mean_size": 32.8}}}, {"quantity": "formation energy from the elements at 0 K, with the Fermi level in mid-gap, in eV", "methods_and_checks": ["The guest comes from its element at 0 K, and any atom that it replaces returns to its own, so no compound limits their chemical potentials. The Fermi level is in the middle of HSE06's gap, and each method has its own lowest charge there. The elements have r²SCAN's structures and magnetic orders in each method, but for weak moments and moves worth under 0.05 eV, and any change that r²SCAN found in a larger supercell is added in each. Unless it's noted otherwise, the r²SCAN and rev-vdW-DF2 values are VASP's, shifted by our DFT code's difference from it on single points in r²SCAN. The HSE06 value comes from the same code and supercells as its levels, with no dispersion forces. The rev-vdW-DF2 value comes from single points in VASP on r²SCAN's structures and spins, at each charge within 0.5 eV of the lowest in r²SCAN. HSE06's and rev-vdW-DF2's formation energies haven't been checked against measurements."], "members": [{"member": "BaTiO3 (P4mm)", "note": "The charge in mid-gap is +1 in r²SCAN, +2 in HSE06, 0 in rev-vdW-DF2. The host is probably unstable at 0 K.", "r²SCAN": 5.07, "HSE06": 4.54, "rev-vdW-DF2": 4.83}, {"member": "BaTiO3 (R3m)", "r²SCAN": 5.29, "HSE06": 5.0, "rev-vdW-DF2": 4.94}], "agreement": {"margin": 0.1, "all methods": {"on_each_member's_sign": {"agree": 2, "disagree": 0}, "on_each_pair's_order": {"agree": 1, "disagree": 0}}, "HSE06 against r²SCAN": {"on_each_member's_sign": {"agree": 2, "disagree": 0}, "on_each_pair's_order": {"agree": 1, "disagree": 0}, "mean_difference": -0.41, "mean_absolute_difference_as_percent_of_the_mean_size": 7.9, "mean_absolute_difference_in_changes_between_members_as_percent_of_their_mean_size": 109.1}, "rev-vdW-DF2 against r²SCAN": {"on_each_member's_sign": {"agree": 2, "disagree": 0}, "on_each_pair's_order": {"agree": 1, "disagree": 0}, "mean_difference": -0.295, "mean_absolute_difference_as_percent_of_the_mean_size": 5.7, "mean_absolute_difference_in_changes_between_members_as_percent_of_their_mean_size": 50.0}}}]}